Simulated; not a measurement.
{"subject": "Diffusion of one W adatom on Cu(100) with Sn in a quarter of its top layer", "series": ["Adatoms on Cu(100) with Sn in a quarter of its top layer, in which the adatom changes", "W adatoms on Cu(100), with a solute in a quarter of its top layer, in which the solute changes"], "substrate": "The cell has Cu₇₆Sn₄ and one adatom, in 10.07 × 10.07 Å at 90°, and is 22.6 Å high. It was cut from the fcc crystal (a = 3.561 Å in r²SCAN+rVV10), with close-packed rows along x, and its lowest 32 atoms are held. The added element's arrangement is a chosen model, p(2×2), and wasn't compared with others, such as mixed, clustered or misfitted ones. The clean slab was relaxed in each semilocal method, also from one random shake, which found nothing lower by over 0.02 eV. No other reconstruction was tried, whatever the real face does.", "method": {"r²SCAN+rVV10": "Plane-wave PAW in the DFT code, with a cutoff of 450 eV (the middle of a smooth one), 3 × 3 k-points centred on Γ, Gaussian smearing of 0.15 eV extrapolated to zero, and a dipole correction. Spin is collinear, with a free moment. Each site and saddle is converged to 0.03 eV/Å on DFT's own forces, and each saddle's DFT curvature along its path is negative or nearly zero, unless a doubt says otherwise. Forces had an SCF tolerance of 1e-6 eV an atom, which is looser than the default. Each energy had the default, and the program's search for lower electronic states.", "PBEsol": "Converged in the same way at its own lattice constant (+0.1%), with a cutoff of 420 eV. r²SCAN+rVV10's points didn't give its barriers, so it had a search of its own, from those paths.", "RPBE": "Converged in the same way at its own lattice constant (+3.2%), with a cutoff of 420 eV. r²SCAN+rVV10's points didn't give its barriers, so it had a search of its own, from those paths.", "search": "The learned potential PET-MAD-S v1.6.0 and then PET-OMat-S v1.0.0, corrected to this case's 43 r²SCAN+rVV10 points, proposed the structures. From 9 unlike places it found 1 site and traced 2 paths between sites, and 5 exchanges with one surface atom, of which DFT followed the lowest if it came within about 0.6 eV of the hops. Every energy here is DFT's, but which sites a saddle joins, and the stability of each point in other directions, rest on that corrected potential.", "left_out": "The energies have no zero-point or thermal part, and no spin–orbit coupling. The cell is neutral, and the surface has no defects but those named."}, "known_errors": ["No measurement on a strained, capped, alloyed or partly covered metal was compared. Against 87 measured barriers on flat faces, mostly of metals, r²SCAN+rVV10's median error is 26% (0.08 eV), more often too high than too low, which misses our mark of 20%. Between cases that share an adatom or a substrate and differ by over 0.1 eV, it has the right order in 169 of 186 pairs, with a mean error of 47% of the mean difference. The measurements have errors too, and those of different laboratories sometimes differ severalfold. On the 67 that all three have, the median errors are 25% in r²SCAN+rVV10, 26% in PBEsol and 19% in RPBE.", "Against 26 measured adsorption energies of metal atoms, nearly all on metals, r²SCAN+rVV10's median error is 26% (0.53 eV; always guessing the measured median gives 15%), and it binds too strongly in 21. That misses our mark of 10%.", "A harder search from other starts, begun on another potential, was made for 24 random cases of this sort. It changed none of 31 barriers by over 0.03 eV, and 2 more had a value in only one of the searches. Rearranged structures are only met by chance, and it met one over 0.1 eV below the usual search's lowest in 1 of those cases. In one its lowest site was 1.6 eV (20%) higher.", "In 15 random cases on flat metals, two more layers with a finer k-mesh and more vacuum changed barriers by a mean of 0.01 eV (2% of their mean size) and at most 0.03 eV, and adsorption energies by a mean of 0.04 eV (1% or less of their mean size) and at most 0.14 eV. In 1 case the larger cell gave no barrier. In one more the two cells' lowest sites were unlike structures, 2.8 eV apart.", "In 11 random cases on flat metals, a wider cell changed barriers by a mean of 0.01 eV (3% of their mean size) and at most 0.07 eV, and adsorption energies by a mean of 0.04 eV (1% of their mean size) and at most 0.11 eV. In one more the two cells' lowest sites were unlike structures, 1.1 eV apart."], "meanings": "An adsorption energy is from the clean slab and the free atom, and is negative where the atom binds. A barrier for hopping is the highest saddle on the lowest route that was found from the adatom's lowest site to a copy of it, less that site's energy. A structure counts as rearranged, and not as a site, if an atom of the slab has left its place, or if the adatom lies over 2 Å below where it would touch the slab from above (by covalent radii).", "doubts": ["Some of these results are doubtful; see the notes after them."], "energies_eV": {"barrier for hopping, in the easiest direction": {"RPBE": 0.378}, "adsorption energy": {"r²SCAN+rVV10": -3.141, "RPBE": -2.67}, "adsorption energy in the rearranged structure": {"r²SCAN+rVV10": -5.57}}, "not_found": ["PBEsol has no barrier for hopping in the easiest direction, as the starts that were followed sank or reacted on the learned potential. That is no proof that DFT has no site on the surface.", "The barrier for hopping in the easiest direction isn't given in r²SCAN+rVV10, as r²SCAN+rVV10's lowest route runs below the site from which it starts, by a DFT point on its path, so the atom may be trapped on the way. That route's top lies 0.35 eV above the site.", "The barrier for exchange with a surface atom isn't given in r²SCAN+rVV10, as r²SCAN+rVV10's lowest route slides a whole endless row of the surface, which only so small a cell allows. That route's top lies 0.01 eV above the site.", "The barrier for exchange with a surface atom isn't given in RPBE, as a structure that it uses has a whole endless row of the surface slid along, which only so small a cell allows.", "The energy after an exchange from the adatom's lowest site isn't given in r²SCAN+rVV10, as a structure that it uses has a whole endless row of the surface slid along, which only so small a cell allows."], "agreement_between_methods": ["The adsorption energy spans 0.471 eV among these 2 methods, or 16% of their mean size.", "They agree on the sign of each energy that more than one of them gives."], "rates_per_second": {"about": "At 25, 100, 250 and 400 °C, for crossing one copy of that saddle from the site that its barrier counts from, by transition-state theory with no tunnelling or recrossing. Every method takes r²SCAN+rVV10's prefactors, which treat the adatom alone, on a held slab, as a quantum harmonic oscillator. The prefactors haven't been checked against measurements, and an error of 0.1 eV in a barrier changes a rate 49-fold at 25 °C and 5.6-fold at 400 °C.", "hopping, in the easiest direction": {"prefactor": "1.6e12, 1.6e12, 1.6e12, 1.6e12 (from vibrations of 1.6, 2.8 and 3.0 THz at the site, and 2.5 and 3.4 THz across the saddle)", "RPBE": "6.6e5, 1.3e7, 3.7e8, 2.4e9"}}, "sites_and_saddles_in_r²SCAN+rVV10": {"lowest site": {"place": "0.4 Å from a fourfold hollow", "nearest_neighbours_A": "1 Cu at 2.47, 1 Cu at 2.57, 1 Cu at 2.58, 1 Sn at 2.72", "height_over_the_clean_slab's_outermost_atom_A": 1.34, "most_displaced_atom_of_the_slab": "Sn, by 0.30 Å", "adatom's_Bader_charge_e": 0.23, "adatom's_Hirshfeld_moment_muB": 3.39, "cell's_moment_muB": 3.91, "change_in_the_work_function_eV": -0.3, "atoms_around_the_adatom_A": "W 0.00 0.00 0.00; Cu -1.07 -1.05 -1.96; Cu 1.52 -0.88 -1.87; Cu -0.94 1.52 -1.86; Sn 1.70 1.76 -1.19; Cu 0.28 0.31 -3.66; Sn 1.54 -3.37 -1.23; Sn -3.43 1.59 -1.25; Cu -0.97 -3.53 -1.88; Cu -3.55 -0.93 -1.89"}, "saddle of the hop, whose barrier isn't given": {"energy_over_the_lowest_site_eV": 0.35, "place": "0.2 Å from the site atop an atom", "nearest_neighbours_A": "1 Cu at 2.39, 1 Sn at 2.82, 1 Sn at 2.83", "height_over_the_clean_slab's_outermost_atom_A": 1.5, "most_displaced_atom_of_the_slab": "Sn, by 0.36 Å", "adatom's_Bader_charge_e": 0.21, "adatom's_Hirshfeld_moment_muB": 3.63, "cell's_moment_muB": 3.97, "change_in_the_work_function_eV": -0.28, "adatom's_rough_share_of_the_motion_along_the_path": 0.95, "atoms_around_the_adatom_A": "W 0.00 0.00 0.00; Cu 0.00 -0.16 -2.39; Sn 0.00 2.47 -1.34; Sn 0.00 -2.58 -1.16; Cu 2.46 -0.21 -2.02; Cu -2.46 -0.21 -2.02; Cu 2.50 2.30 -2.04; Cu -2.50 2.30 -2.04"}, "saddle of the exchange, whose barrier isn't given": {"nearest_neighbours_A": "1 Cu at 2.42, 1 Cu at 2.47, 1 Cu at 2.48, 1 Sn at 2.82, 1 Sn at 2.83", "height_over_the_clean_slab's_outermost_atom_A": 1.01, "most_displaced_atom_of_the_slab": "Cu, by 2.20 Å, with its neighbours 1 Cu at 2.34, 1 Cu at 2.35, 1 W at 2.42 Å", "adatom's_Bader_charge_e": 0.28, "adatom's_Hirshfeld_moment_muB": 2.62, "cell's_moment_muB": 3.08, "change_in_the_work_function_eV": -0.09, "adatom's_rough_share_of_the_motion_along_the_path": 0.23, "atoms_around_the_adatom_A": "W 0.00 0.00 0.00; Cu 2.41 -0.01 -0.21; Cu -1.30 1.34 -1.61; Cu -1.36 -1.30 -1.61; Sn 1.22 -2.41 -0.83; Sn 1.21 2.41 -0.84; Cu -0.03 0.02 -3.26; Cu 2.43 0.02 -3.24; Sn -3.81 1.29 -0.95; Cu -0.04 -2.49 -3.34"}, "end of the exchange": {"energy_over_the_lowest_site_eV": -2.128, "nearest_neighbours_A": "1 Cu at 2.42, 1 Cu at 2.44, 1 Cu at 2.46, 1 Cu at 2.65, 2 Sn at 2.68, 1 Cu at 2.69, 1 Cu at 2.70, 1 Cu at 2.76", "height_over_the_clean_slab's_outermost_atom_A": -0.37, "most_displaced_atom_of_the_slab": "Cu, by 2.83 Å, with its neighbours 1 W at 2.42, 1 Cu at 2.43, 1 Cu at 2.44 Å", "adatom's_Bader_charge_e": 0.45, "adatom's_Hirshfeld_moment_muB": 0.0, "change_in_the_work_function_eV": -0.22, "atoms_around_the_adatom_A": "W 0.00 0.00 0.00; Cu 1.62 -0.07 1.80; Cu 1.29 -0.02 -2.07; Cu -1.29 -0.02 -2.10; Cu -2.34 1.22 -0.13; Sn -0.03 -2.57 0.75; Sn -0.04 2.57 0.74; Cu -2.38 -1.25 -0.15; Cu 2.39 1.23 -0.12; Cu 2.44 -1.27 -0.15; Cu 1.21 2.48 -1.91; Cu 1.21 -2.51 -1.92; Cu -1.24 2.50 -1.94; Cu -1.23 -2.52 -1.94; Cu 0.00 1.27 -3.76; Cu 0.00 -1.29 -3.76"}, "rearranged structure": {"energy_over_the_lowest_site_eV": -2.429, "place": "beneath the surface", "nearest_neighbours_A": "1 Cu at 2.54, 1 Cu at 2.56, 2 Cu at 2.57, 1 Cu at 2.59, 1 Cu at 2.60, 1 Cu at 2.62, 1 Sn at 2.69, 1 Sn at 2.72", "height_over_the_clean_slab's_outermost_atom_A": -0.45, "most_displaced_atom_of_the_slab": "Cu, by 2.52 Å, with its neighbours 1 Cu at 2.42, 1 Cu at 2.43, 2 Cu at 2.49, 1 Cu at 2.50, 1 Cu at 2.51, 1 Cu at 2.52, 1 W at 2.56, 1 Sn at 2.69 Å", "adatom's_Bader_charge_e": 0.34, "adatom's_Hirshfeld_moment_muB": 0.0, "change_in_the_work_function_eV": 0.11, "atoms_around_the_adatom_A": "W 0.00 0.00 0.00; Cu -0.07 2.54 -0.08; Cu -2.55 -0.01 -0.12; Cu -0.07 -2.57 -0.06; Cu 1.23 -1.27 -1.87; Cu 1.25 1.25 -1.88; Cu -1.29 1.25 -1.88; Cu -1.28 -1.29 -1.88; Sn -1.37 -1.24 1.96; Sn 2.65 0.01 0.62; Cu 2.42 -2.49 -0.08; Cu 2.41 2.49 -0.09; Cu -2.55 2.42 -0.07; Cu -2.61 -2.50 -0.05; Cu -0.03 -0.01 -3.66"}}, "in_the_other_searches": {"RPBE": {"lowest site": {"place": "0.4 Å from a fourfold hollow", "nearest_neighbours_A": "1 Cu at 2.50, 2 Cu at 2.58, 1 Sn at 2.72", "size_of_the_adatom's_moment_muB": 2.97}, "saddle of the easiest hop": {"place": "the site atop an atom", "nearest_neighbours_A": "1 Cu at 2.43, 2 Sn at 2.86", "size_of_the_adatom's_moment_muB": 3.44}}}, "clean_surface": {"work_function_eV": {"r²SCAN+rVV10": 4.59, "PBEsol": 4.51, "RPBE": 4.26}, "top_layer's_d_band_centre_from_the_Fermi_level_eV": {"r²SCAN+rVV10": {"Cu": -2.8}}}, "free_atom": {"moment_muB": {"r²SCAN+rVV10": 6.0, "PBEsol": 6.0, "RPBE": 6.0}, "note": "Each is that method's lowest state, while the real atom has 4 unpaired electrons (by ASE's table)."}, "notes_on_the_results": {"doubts": ["The search met a structure in which the atom has gone beneath the surface, or displaced or reacted with its atoms, and which is 2.43 eV lower in r²SCAN+rVV10 and 2.15 eV lower in RPBE. So any barriers are those of a metastable adatom, and the barrier to that structure, which wasn't calculated, may be lower."]}, "run_times": ["r²SCAN+rVV10 relaxation of a bulk metal in the DFT code (1 atoms): 8 s on 8 vCPUs (AMD EPYC).", "r²SCAN+rVV10 relaxation of a clean slab (80 atoms): 387 s on 16 vCPUs (AMD EPYC).", "search for sites and paths on the learned potential PET-MAD-S v1.6.0 (81 atoms): 160 s on 8 vCPUs (Intel Xeon).", "r²SCAN+rVV10 single points that steer the search in the DFT code, 10 runs (81 atoms): 89 to 586 s each on 16 vCPUs (AMD EPYC, Intel Xeon, Intel Xeon 6975P-C).", "search for sites and paths on the learned potential PET-OMat-S v1.0.0, corrected to the DFT points so far, 16 runs (81 atoms): 111 to 1,117 s each on 8 vCPUs (AMD EPYC, Intel Xeon).", "r²SCAN+rVV10 points that settle a minimum, and its search for lower states, in the DFT code, 4 runs (81 atoms): 536 to 1,879 s each on 16 vCPUs (AMD EPYC 9755, Intel Xeon, Intel Xeon 6975P-C).", "r²SCAN+rVV10 points that settle a saddle, and its search for lower states, in the DFT code, 5 runs (81 atoms): 603 to 1,630 s each on 16 vCPUs (AMD EPYC, Intel Xeon, Intel Xeon 6975P-C, Intel Xeon Platinum 8488C).", "r²SCAN+rVV10 single point of a clean slab, with the search for lower states, in the DFT code (80 atoms): 471 s on 16 vCPUs (AMD EPYC).", "r²SCAN+rVV10 states of a free atom in the DFT code (1 atoms): 31 s on 8 vCPUs (AMD EPYC).", "r²SCAN+rVV10 single points for the adatom's vibrations in the DFT code, 2 runs (81 atoms): 792 to 1,067 s each on 16 vCPUs (Intel Xeon).", "PBEsol relaxation of a bulk metal in the DFT code (1 atoms): 7 s on 8 vCPUs (AMD EPYC).", "PBEsol relaxation of a clean slab, 2 runs (80 atoms): 23 to 339 s each on 16 vCPUs (AMD EPYC).", "PBEsol single point of a clean slab, with the search for lower states, in the DFT code (80 atoms): 377 s on 16 vCPUs (AMD EPYC).", "PBEsol states of a free atom in the DFT code (1 atoms): 13 s on 8 vCPUs (AMD EPYC).", "PBEsol points that settle a minimum, and its search for lower states, in the DFT code, 4 runs (81 atoms): 436 to 2,237 s each on 16 vCPUs (AMD EPYC 9755, Intel Xeon).", "PBEsol points that settle a saddle, and its search for lower states, in the DFT code, 3 runs (81 atoms): 361 to 437 s each on 16 vCPUs (AMD EPYC, Intel Xeon 6975P-C).", "PBEsol single points that steer the search in the DFT code, 4 runs (81 atoms): 108 to 261 s each on 16 vCPUs (AMD EPYC, Intel Xeon, Intel Xeon 6975P-C).", "RPBE relaxation of a bulk metal in the DFT code (1 atoms): 6 s on 8 vCPUs (AMD EPYC).", "RPBE relaxation of a clean slab, 2 runs (80 atoms): 32 to 353 s each on 16 vCPUs (AMD EPYC).", "RPBE single point of a clean slab, with the search for lower states, in the DFT code (80 atoms): 289 s on 16 vCPUs (AMD EPYC).", "RPBE states of a free atom in the DFT code (1 atoms): 13 s on 8 vCPUs (AMD EPYC).", "RPBE points that settle a minimum, and its search for lower states, in the DFT code, 3 runs (81 atoms): 246 to 601 s each on 16 vCPUs (AMD EPYC, Intel Xeon).", "RPBE points that settle a saddle, and its search for lower states, in the DFT code, 3 runs (81 atoms): 461 to 1,879 s each on 16 vCPUs (AMD EPYC, Intel Xeon).", "RPBE single points that steer the search in the DFT code, 7 runs (81 atoms): 104 to 905 s each on 16 vCPUs (AMD EPYC, AMD EPYC 9755, Intel Xeon)."]}